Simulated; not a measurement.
{"formula": "AgInO(SO4)", "space_group": "C2/c", "property": "electric field gradients and quadrupole couplings", "method": {"name": "r²SCAN", "program": "dft", "known_error": "In our tests on 74 crystals, 83 quadrupole couplings of various elements lay typically 10% from the measured ones, and within 25% four times in five, though small ones can be far off."}, "notes": ["The gradients are for atoms at rest. Vzz is the tensor's principal value of largest size. A coupling is the size of eQVzz/h, for the isotope's tabulated quadrupole moment Q (Stone, IAEA, INDC(NDS)-0833, 2021). A site's number counts its element's sites in the structure's order.", "Spin–orbit coupling is left out, which can move the gradients at and beside In. In our tests it moved some heavy elements' by next to nothing, and Bi's in Bi₂Se₃ by over half.", "The remaining notes are on the crystal's structure and ground state.", "r²SCAN puts Cu's and Ag's filled d levels too high, so such a compound's gap is typically 0.8 to 1.5 eV too narrow, and can close."], "caution": "Some of these results are doubtful; see the notes after them.", "structure": {"cell": {"a": 7.246, "b": 8.998, "c": 7.271, "beta": 115.96}, "sites": [["Ag", "4e", 0, 0.3325, 0.25], ["In", "4a", 0, 0, 0], ["S", "4e", 0, 0.6738, 0.25], ["O", "4e", 0, 0.0885, 0.25], ["O", "8f", 0.0889, 0.2319, 0.6417], ["O", "8f", 0.1609, 0.4242, 0.8997]], "relaxed_in": "r²SCAN", "starting_structure": "a calculated one from the Alexandria database"}, "values": {"sites": {"Ag": {"Vzz_1e21_V_per_m2": -12.3, "asymmetry": 0.32}, "In": {"Vzz_1e21_V_per_m2": -32.7, "asymmetry": 0.16, "Vzz_axis": "towards a neighbouring O", "isotope": "115In", "quadrupole_coupling_size_MHz": 611, "highest_NQR_line_MHz": 102}, "S": {"Vzz_1e21_V_per_m2": 0.41, "asymmetry": 0.84, "isotope": "33S", "quadrupole_coupling_size_MHz": 0.689, "highest_NQR_line_MHz": 0.383}, "O1": {"Vzz_1e21_V_per_m2": -10.3, "asymmetry": 0.79, "isotope": "17O", "quadrupole_coupling_size_MHz": 6.36, "highest_NQR_line_MHz": 1.74}, "O2": {"Vzz_1e21_V_per_m2": 14.2, "asymmetry": 0.1, "isotope": "17O", "quadrupole_coupling_size_MHz": 8.82, "highest_NQR_line_MHz": 2.64}, "O3": {"Vzz_1e21_V_per_m2": 14.3, "asymmetry": 0.08, "isotope": "17O", "quadrupole_coupling_size_MHz": 8.83, "highest_NQR_line_MHz": 2.64}}}, "ground_state": {"method": "r²SCAN", "program": "dft", "energy_above_hull_meV_per_atom": 58, "magnetic_order": "none"}, "notes_on_the_results": {"notes": ["By Löwdin's projections, In's p orbital along the axis of Vzz holds 0.39 electrons, and the two across it 0.37 each on average. These counts move charge from anions to cations, so they compare only between sites with like neighbours, and to about 0.03 electron. In our tests an imbalance of under 0.2 electron followed the gradient poorly.", "Where the asymmetry is near 1, Vzz's sign and axis say little."]}, "run_times": {"this_property": ["r²SCAN single point with electric field gradients (16 atoms, 175 k-points): 7 s on 16 vCPUs (AMD EPYC).", "r²SCAN single point (16 atoms, 175 k-points): 8 s on 16 vCPUs (AMD EPYC).", "Together these used 4.0 vCPU-minutes."]}}